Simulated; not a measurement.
{"formula": "MgZnO2", "space_group": "Pna2_1", "property": "core-level binding energy in X-ray photoemission", "of": {"line": "Zn 2p3/2"}, "method": {"name": "HSE06 without the valence electrons' spin–orbit coupling, with a core electron taken out of one atom in a supercell of 64 atoms, and the valence electrons relaxed (ΔSCF)", "program": "dft", "known_error": "In our tests without moments, this calculation in HSE06 put 15 measured lines of elements past Ti too low by 0.4 to 2.8 eV, so only differences between one element's crystals should be set against measurements."}, "notes": ["The hole leaves the supercell charged. The DFT code adds 0.67 eV for its periodic images, with the electrons' permittivity of 3.3 to 3.4 that it gives in r²SCAN.", "Counted from the valence band's top, an energy tells as much of that top as of the atom's charge, and a spectrum that is counted from the Fermi level would lie higher.", "The energies are the calculation's own, with no measured line to set their scale. In the supercell, the DFT code's search for a lower state of the electrons was off. Satellites, vibrations and surfaces are left out.", "The remaining notes are on the crystal's structure and ground state.", "The gap in r²SCAN is typically 20 to 30% too narrow, by our tests."], "values": {"binding_energy_from_the_valence_band_top_eV": 1016.11, "counted_from": "the valence band's top"}, "structure": {"cell": {"a": 5.644, "b": 6.494, "c": 5.154}, "sites": [["Mg", "4a", 0.0863, 0.1249, 0], ["Zn", "4a", 0.0825, 0.6251, -0.0002], ["O", "4a", 0.083, 0.1232, 0.6164], ["O", "4a", 0.0825, 0.6267, 0.6142]], "relaxed_in": "r²SCAN", "starting_structure": "a calculated one from the Alexandria database"}, "ground_state": {"method": "r²SCAN", "program": "dft", "energy_above_hull_meV_per_atom": 52, "magnetic_order": "none"}, "notes_on_the_results": {"notes": ["The same calculation in plain r²SCAN gives 1022.23 eV. Part of that difference is the core's own, and alike in all of the element's crystals."]}, "run_times": {"this_property": ["HSE06 single point (16 atoms, 32 k-points): 27 s on 16 vCPUs (AMD EPYC).", "r²SCAN DFPT permittivity and Born charges with their ground state (16 atoms, 96 k-points, further k-points of its own for the field's response): 23 s on 16 vCPUs (AMD EPYC).", "pydefect, image-charge correction: 2 s on 4 vCPUs (AMD EPYC).", "HSE06 ΔSCF core-level binding energy from a ground state and a spin-polarised core-hole run (64 atoms, 8 k-points): 38 min on 16 vCPUs (AMD EPYC).", "r²SCAN single point (16 atoms, 32 k-points): 8 s on 4 vCPUs (AMD EPYC).", "r²SCAN ΔSCF core-level binding energy from a ground state and a spin-polarised core-hole run (64 atoms, 8 k-points): 84 s on 16 vCPUs (AMD EPYC).", "Together these used 11 vCPU-hours."]}}